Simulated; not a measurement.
{"formula": "Rb2NaCeF6", "space_group": "I4/m", "property": "Bader charges", "method": {"name": "r²SCAN+U (U = 1 eV on Ce), with Bader's analysis of the density", "program": "our DFT code", "known_error": "In our tests on over 100 crystals, our DFT code's and VASP's mean charges of an element differed by 0.01 e in the median, and by about 0.3 e at most, in perchlorates, where our DFT code's match a calculation with all the electrons."}, "notes": ["A Bader charge is not an oxidation state: in a salt it's usually smaller, and in an alloy it also counts how the atoms share the space.", "Our own script averages the atoms' charges, and gives any maximum of the density on a bond between two like atoms of a non-metal or metalloid to those atoms.", "The remaining notes are on the crystal's structure and ground state.", "In our tests on UO₂, CeO₂ and CeF₃, the gap in r²SCAN+U was about 1 to 3 eV too narrow (against the measured gaps in Chen and Kaltsoyannis, J. Phys. Chem. C 126, 11426, 2022; Lukens et al., Chemical Science, 2023; and Itoh et al., Journal of Luminescence, 2009).", "r²SCAN+U can choose the wrong magnetic order, or give one to a crystal that really has none."], "caution": "The crystal's structure or ground state is in some doubt; see the notes after the results.", "structure": {"cell": {"a": 6.321, "c": 9.183}, "sites": [["Rb", "4d", 0, 0.5, 0.25], ["Na", "2a", 0, 0, 0], ["Ce", "2b", 0, 0, 0.5], ["F", "4e", 0, 0, 0.2503], ["F", "8h", 0.1957, 0.3039, 0]], "relaxed_in": "r²SCAN+U (U = 1 eV on Ce)", "starting_structure": "a guess, made by putting other elements into another crystal's structure, and relaxing or resizing it with learned potentials"}, "values": {"mean_charges_e": {"Rb": 0.9, "Na": 0.9, "Ce": 2.27, "F": -0.83}, "mean_basin_volumes_Å3": {"Rb": 26.4, "Na": 8.0, "Ce": 17.8, "F": 17.5}}, "ground_state": {"method": "r²SCAN+U", "program": "our DFT code", "energy_above_hull_meV_per_atom": 33, "magnetic_order": "ferromagnetic", "kind_of_order_is_decided_in_this_method": false}, "notes_on_the_results": {"notes": ["The remaining notes are on the crystal's structure and ground state.", "The magnetic order is undecided, since the lowest states are too close to rank with confidence."]}, "run_times": {"this_property": ["Our DFT code, r²SCAN+U single point with Bader charges (10 atoms, 6×6×6 k-mesh, spin-polarised): 55 s on 4 vCPUs (Intel Xeon)."]}}